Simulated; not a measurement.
{"formula": "C30H26CuN4O4", "space_group": "P-1", "property": "electric field gradients and quadrupole couplings", "method": {"name": "r²SCAN+rVV10", "program": "dft", "known_error": "In our tests on 74 crystals, none a known magnet or with a U, 83 quadrupole couplings lay typically 10% from the measured ones, but small ones can be far off, and in four salts with nearly degenerate d orbitals Fe's Mössbauer splittings were mostly 1.6 to 3 times too large."}, "notes": ["The gradients are for atoms at rest. Vzz is the tensor's principal value of largest size. A coupling is the size of eQVzz/h, for the isotope's tabulated quadrupole moment Q (Stone, IAEA, INDC(NDS)-0833, 2021). A site's number counts its element's sites in the structure's order.", "The gradients are those of the magnetic state, whose order, uneven filling of the orbitals or slight distortion can give a site a gradient or an asymmetry that the structure's symmetry forbids. Where it makes a site's atoms differ, the largest is given. An NQR line leaves out the hyperfine field of that order, which would split it.", "Our tests had no ²H, and no ¹⁴N in a molecule. Where water or a CH₃, NH₃ or NH₄ group turns, a measured coupling is an average, and can be far smaller.", "The remaining notes are on the crystal's structure and ground state.", "r²SCAN binds monovalent Cu in oxides too weakly against divalent Cu and the metal, by about 0.1 eV for each Cu atom in our test against measurement. So it makes Cu₂O unstable against CuO and Cu, though the real one is stable.", "Without a U, the gap in r²SCAN+rVV10 of a compound with moments on an open d shell can be several times too narrow.", "r²SCAN+rVV10 can choose the wrong magnetic order, or give one to a crystal that really has none."], "caution": "Some of these results are doubtful; see the notes after them.", "values": {"sites": {"N1": {"Vzz_1e21_V_per_m2": 4.04, "asymmetry": 0.84, "isotope": "14N", "quadrupole_coupling_size_MHz": 1.99, "highest_NQR_line_MHz": 1.91}, "N2": {"Vzz_1e21_V_per_m2": -4.46, "asymmetry": 0.62, "isotope": "14N", "quadrupole_coupling_size_MHz": 2.21, "highest_NQR_line_MHz": 2.0}, "H1": {"Vzz_1e21_V_per_m2": 2.89, "asymmetry": 0.07, "isotope": "2H", "quadrupole_coupling_size_MHz": 0.2, "highest_NQR_line_MHz": 0.153}, "H2": {"Vzz_1e21_V_per_m2": 2.79, "asymmetry": 0.05, "isotope": "2H", "quadrupole_coupling_size_MHz": 0.193, "highest_NQR_line_MHz": 0.147}, "H3": {"Vzz_1e21_V_per_m2": 2.73, "asymmetry": 0.04, "isotope": "2H", "quadrupole_coupling_size_MHz": 0.189, "highest_NQR_line_MHz": 0.144}, "H4": {"Vzz_1e21_V_per_m2": 2.78, "asymmetry": 0.04, "isotope": "2H", "quadrupole_coupling_size_MHz": 0.192, "highest_NQR_line_MHz": 0.146}, "H5": {"Vzz_1e21_V_per_m2": 2.92, "asymmetry": 0.04, "isotope": "2H", "quadrupole_coupling_size_MHz": 0.202, "highest_NQR_line_MHz": 0.153}, "H6": {"Vzz_1e21_V_per_m2": 2.9, "asymmetry": 0.07, "isotope": "2H", "quadrupole_coupling_size_MHz": 0.2, "highest_NQR_line_MHz": 0.154}, "H7": {"Vzz_1e21_V_per_m2": 2.64, "asymmetry": 0.18, "isotope": "2H", "quadrupole_coupling_size_MHz": 0.182, "highest_NQR_line_MHz": 0.145}, "H8": {"Vzz_1e21_V_per_m2": 2.88, "asymmetry": 0.07, "isotope": "2H", "quadrupole_coupling_size_MHz": 0.199, "highest_NQR_line_MHz": 0.153}, "H9": {"Vzz_1e21_V_per_m2": 2.93, "asymmetry": 0.06, "isotope": "2H", "quadrupole_coupling_size_MHz": 0.202, "highest_NQR_line_MHz": 0.155}, "H10": {"Vzz_1e21_V_per_m2": 2.9, "asymmetry": 0.04, "isotope": "2H", "quadrupole_coupling_size_MHz": 0.2, "highest_NQR_line_MHz": 0.152}, "H11": {"Vzz_1e21_V_per_m2": 2.87, "asymmetry": 0.07, "isotope": "2H", "quadrupole_coupling_size_MHz": 0.198, "highest_NQR_line_MHz": 0.152}, "H12": {"Vzz_1e21_V_per_m2": 2.89, "asymmetry": 0.08, "isotope": "2H", "quadrupole_coupling_size_MHz": 0.2, "highest_NQR_line_MHz": 0.154}, "H13": {"Vzz_1e21_V_per_m2": 2.83, "asymmetry": 0.07, "isotope": "2H", "quadrupole_coupling_size_MHz": 0.195, "highest_NQR_line_MHz": 0.15}, "Cu": {"Vzz_1e21_V_per_m2": -5.86, "asymmetry": 0.71, "Vzz_axis": "at 89° to its shortest bond (to O)", "isotope": "63Cu", "quadrupole_coupling_size_MHz": 31.2, "highest_NQR_line_MHz": 16.8}, "C1": {"Vzz_1e21_V_per_m2": 0.74, "asymmetry": 0.6}, "C2": {"Vzz_1e21_V_per_m2": 3.14, "asymmetry": 0.16}, "C3": {"Vzz_1e21_V_per_m2": 3.34, "asymmetry": 0.23}, "C4": {"Vzz_1e21_V_per_m2": 2.56, "asymmetry": 0.28}, "C5": {"Vzz_1e21_V_per_m2": 2.13, "asymmetry": 0.57}, "C6": {"Vzz_1e21_V_per_m2": 3.64, "asymmetry": 0.44}, "C7": {"Vzz_1e21_V_per_m2": -2.58, "asymmetry": 0.62}, "C8": {"Vzz_1e21_V_per_m2": 2.59, "asymmetry": 0.25}, "C9": {"Vzz_1e21_V_per_m2": 3.19, "asymmetry": 0.12}, "C10": {"Vzz_1e21_V_per_m2": -2.34, "asymmetry": 0.15}, "C11": {"Vzz_1e21_V_per_m2": -2.64, "asymmetry": 0.08}, "C12": {"Vzz_1e21_V_per_m2": 2.61, "asymmetry": 0.27}, "C13": {"Vzz_1e21_V_per_m2": 2.42, "asymmetry": 0.33}, "C14": {"Vzz_1e21_V_per_m2": 2.63, "asymmetry": 0.04}, "C15": {"Vzz_1e21_V_per_m2": 2.42, "asymmetry": 0.16}, "O1": {"Vzz_1e21_V_per_m2": 10.0, "asymmetry": 0.61, "isotope": "17O", "quadrupole_coupling_size_MHz": 6.19, "highest_NQR_line_MHz": 1.75}, "O2": {"Vzz_1e21_V_per_m2": -13.7, "asymmetry": 0.43, "isotope": "17O", "quadrupole_coupling_size_MHz": 8.5, "highest_NQR_line_MHz": 2.46}}}, "structure": {"cell": {"a": 7.011, "b": 7.314, "c": 12.716, "alpha": 101.04, "beta": 93.97, "gamma": 102.96}, "sites": [["N", "2i", 0.1605, 0.264, 0.0103], ["N", "2i", 0.2296, 0.5479, 0.9646], ["H", "2i", 0.0428, 0.3004, 0.8596], ["H", "2i", 0.1076, 0.3992, 0.7003], ["H", "2i", 0.0908, 0.7997, 0.3025], ["H", "2i", 0.1381, 0.5753, 0.3096], ["H", "2i", 0.2124, 0.1297, 0.3458], ["H", "2i", 0.233, 0.2222, 0.5438], ["H", "2i", 0.2276, 0.6511, 0.9196], ["H", "2i", 0.3497, 0.6891, 0.4832], ["H", "2i", 0.3481, 0.2324, 0.2108], ["H", "2i", 0.3685, 0.7813, 0.6834], ["H", "2i", 0.3776, 0.1613, 0.7124], ["H", "2i", 0.4382, 0.4788, 0.6647], ["H", "2i", 0.4805, 0.878, 0.1114], ["Cu", "1a", 0, 0, 0], ["C", "2i", 0.0435, 0.671, 0.3353], ["C", "2i", 0.0897, 0.1707, 0.3832], ["C", "2i", 0.056, 0.7247, 0.4556], ["C", "2i", 0.101, 0.2236, 0.4944], ["C", "2i", 0.0796, 0.8304, 0.6817], ["C", "2i", 0.094, 0.8806, 0.8018], ["C", "2i", 0.1337, 0.3622, 0.9354], ["C", "2i", 0.2262, 0.7288, 0.5209], ["C", "2i", 0.2376, 0.7798, 0.6323], ["C", "2i", 0.2851, 0.3953, 0.0945], ["C", "2i", 0.3271, 0.5765, 0.0664], ["C", "2i", 0.3732, 0.3724, 0.1911], ["C", "2i", 0.4472, 0.7399, 0.1343], ["C", "2i", 0.4723, 0.2844, 0.7681], ["C", "2i", 0.4928, 0.5347, 0.2591], ["O", "2i", 0.0327, 0.0332, 0.1576], ["O", "2i", 0.2253, 0.8388, 0.8576]], "relaxed_in": "r²SCAN+rVV10", "starting_structure": "a measured one from the Crystallography Open Database"}, "ground_state": {"method": "r²SCAN+rVV10", "program": "dft", "energy_above_hull_meV_per_atom": 166, "magnetic_order": "ferromagnetic", "kind_of_order_is_decided_in_this_method": false}, "notes_on_the_results": {"notes": ["By Löwdin's projections, Cu's d orbitals hold 9.31 electrons, and dxy + dx²−y² − (dxz + dyz)/2 − dz² is −0.57, with z along the axis of Vzz. These counts move charge from anions to cations, so they compare only between sites with like neighbours, and to about 0.03 electron. A positive imbalance makes Vzz more positive, but uneven p orbitals, which aren't counted, often outweigh it.", "Where the asymmetry is near 1, Vzz's sign and axis say little.", "The remaining notes are on the crystal's structure and ground state.", "Its volume ends 8% smaller than in the measured structure from which it began. The calculation leaves out thermal and zero-point expansion.", "The magnetic order is undecided, since the lowest states are too close to rank with confidence. The spins lie 7.0 Å or more apart and hardly couple, so they would be paramagnetic at all but the lowest temperatures."]}, "run_times": {"this_property": ["r²SCAN+rVV10 single point with electric field gradients (65 atoms, 80 k-points, spin-polarised): 67 s on 16 vCPUs (AMD EPYC).", "r²SCAN+rVV10 single point (65 atoms, 80 k-points, spin-polarised): 1.7 min on 16 vCPUs (AMD EPYC).", "Together these used 45 vCPU-minutes."]}}